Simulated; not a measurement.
{"formula": "LiSrPdAs2", "space_group": "I-4m2", "property": "optical response and colour of a metal", "method": {"name": "r²SCAN", "program": "dft", "known_error": "In our tests on 21 metals, its reflectance near 633 nm missed the measured one by 4 percentage points in the median, but by 19 to 28 in copper, TiN and AuAl₂, and in an earlier test by 38 in VN."}, "notes": ["The spectrum is that of independent particles, without local fields or spin–orbit coupling. The free electrons' damping isn't calculated, but taken as 0.1 eV. The transitions between bands are smeared by 0.1 eV, and their lifetimes, which would smooth peaks and dips, are left out.", "A reflectance is a flat surface's at normal incidence, and the colour is that of its mirror reflection in daylight. They and ε are means over polarisations. The film is free-standing and has that mean ε, and the sunlight is AM1.5G. The sphere is far smaller than the wavelength, and a value for a range is a mean over photon energy.", "The lowest plasmon is taken as the first energy at which ε₁ rises through zero with an ε₂ under 2, or under 5 if that zero is sharp. The strongest peak of energy loss can lie far higher. Over 8 eV ε₁ often grazes zero, so the plasmon can be many eV wide, and another zero could have counted. Its energy hasn't been tested against measurement."], "structure": {"cell": {"a": 4.302, "c": 10.626}, "sites": [["Li", "2a", 0, 0, 0], ["Sr", "2c", 0, 0.5, 0.25], ["Pd", "2b", 0, 0, 0.5], ["As", "4f", 0, 0.5, 0.6315]], "relaxed_in": "r²SCAN", "starting_structure": "a calculated one from the Open Quantum Materials Database"}, "values": {"unscreened_plasma_energy_of_free_electrons_eV": 4.03, "least_unscreened_plasma_energy_over_polarisations_eV": 3.97, "polarisation_of_plasmon_and_onset": "none, as they are those of the mean ε", "lowest_plasmon_eV": 14.61, "interband_onset_eV": null, "reflectance_percent": {"450 nm": 40, "550 nm": 37, "633 nm": 34, "650 nm": 35}, "permittivity_at_633_nm": {"ε1": 4.4, "ε2": 11}, "interband_ε2": {"0.5 eV": 8.5, "0.75 eV": 9.5, "1 eV": 11, "1.25 eV": 7.5, "1.5 eV": 9.1, "2 eV": 10, "3 eV": 8.8, "5 eV": 7.6}, "colour_CIELAB": {"L*": 67, "a*": -1, "b*": -4, "C*": 5}, "sunlight_absorbed_by_an_opaque_piece_percent": 56, "daylight_through_a_10_nm_film_percent": 38, "width_of_hyperbolic_range_eV": 0.0, "absorption_of_a_small_sphere_in_water_um2_per_um3": {"400 to 700 nm": 16, "700 to 1350 nm": 12}, "mean_interband_ε2_from_800_to_2500_nm": 9.3}, "ground_state": {"method": "r²SCAN", "program": "dft", "energy_above_hull_meV_per_atom": 0, "magnetic_order": "none"}, "notes_on_the_results": {"notes": ["The free electrons' plasma energy is 4.03 eV (4.1 across c and 4.0 along c). The mean ε₁ first rises through zero at 1.20 eV, but with an ε₂ of 8.4 that is too damped to count as a plasmon. The lowest zero that is sharp, or has little loss, is the plasmon at 14.61 eV.", "Up to 8 eV, the mean ε₂ of the transitions between bands has local peaks of 13 at 0.9 eV, 12 at 2.2 eV and 9.0 at 5.4 eV. It is already over 1 at 0.3 eV, the lowest energy that is looked at, so no onset is given. A clear window, in which it stays under 1 just above the plasmon, is looked for only where the plasmon lies under 5 eV.", "At 633 nm, by axis, ε is 3.9 + 5.6i across c and 5.4 + 21i along c. Depending on the polarisation, it reflects 26% across c and 51% along c, a contrast of 25 points.", "Between 0.5 and 5 eV, a small sphere of it in water absorbs with its most prominent peak at 3.70 eV, where its cross-section for each volume is 48 μm² per μm³ and ε is −1.7 + 4.3i for the polarisation that absorbs most. The sphere's plasmon needs ε₁ near −3.5 and a small ε₂.", "From 2.20 eV to 3.92 eV, ε₁ is negative for one polarisation and positive for another, and that is the widest of several such stretches. But to count as hyperbolic it has to be larger in size than ε₂ in both, and no such range is 0.05 eV wide. Within that stretch it comes nearest at 3.20 eV, where ε is 4.3 + 6.0i across c and −6.0 + 7.8i along c."]}, "run_times": {"this_property": ["r²SCAN single point with independent-particle optics (5 atoms, 576 k-points, 70 bands, k·p interpolation between the k-points): 24 s on 4 vCPUs (AMD EPYC)."]}}